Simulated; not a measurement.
{"formula": "BaPdAuSn2", "space_group": "P4/nmm", "property": "plasma frequency and Fermi velocity", "method": {"name": "r²SCAN", "program": "The DFT code and BoltzTraP2 26.3.1", "known_error": "In our tests on 28 metals, its plasma frequencies missed the measured ones by 13% in the median and were mostly too high, most of all in the magnets Fe and FeSn, at 1.7 and 2.6 times the measured."}, "notes": ["BoltzTraP2 interpolated the bands from 1350 irreducible k-points. The sums over the Fermi surface are at 300 K, without spin–orbit coupling. The plasma frequency is Drude's, unscreened. All electrons are taken to have one mean free path λ, which isn't calculated. Correlations that make electrons heavier are left out."], "values": {"plasma_frequency_eV": 4.77, "rms_fermi_velocity_1e5_m_per_s": 6.8, "resistivity_times_mean_free_path_1e-16_ohm_m2": 15.3, "lowest_plasma_frequency_eV": 3.27, "highest_plasma_frequency_eV": 5.37, "resistivity_times_mean_free_path_along_best_axis_1e-16_ohm_m2": 12.2, "resistivity_times_mean_free_path_along_worst_axis_1e-16_ohm_m2": 30.9}, "structure": {"origin_choice": 2, "cell": {"a": 4.823, "c": 10.878}, "sites": [["Ba", "2c", 0.25, 0.25, 0.2461], ["Pd", "2c", 0.25, 0.25, 0.619], ["Au", "2a", 0.75, 0.25, 0], ["Sn", "2b", 0.75, 0.25, 0.5], ["Sn", "2c", 0.25, 0.25, 0.8676]], "relaxed_in": "r²SCAN", "starting_structure": "a calculated one from the Open Quantum Materials Database"}, "ground_state": {"method": "r²SCAN", "program": "dft", "energy_above_hull_meV_per_atom": 0, "magnetic_order": "none"}, "notes_on_the_results": {"notes": ["The plasma frequency is 5.37 eV in the ab plane and 3.27 along c, with a root mean square of 4.77. On their own k-mesh, these sums have 0.48 states per eV and atom at the Fermi level.", "The resistivity times λ is 12.2 × 10⁻¹⁶ Ω m² in the ab plane and 30.9 along c, with a harmonic mean of 15.3."]}, "run_times": {"this_property": ["r²SCAN single point with band energies (10 atoms, 192 k-points, bands at 40 k-points): 23 s on 4 vCPUs (AMD EPYC).", "r²SCAN single point with band energies, 9 runs (10 atoms, 192 k-points): from 14 s (bands at 92 k-points) to 31 s (bands at 675 k-points) on 16 vCPUs (AMD EPYC), summing to 3.0 min.", "BoltzTraP2, band interpolation and Boltzmann transport, 5 runs (10 atoms): from 6 s (7 bands, 40 irreducible k-points) to 18 s (7 bands, 1,350 irreducible k-points) on 4 vCPUs (AMD EPYC), summing to 47 s.", "Together these used 52 vCPU-minutes."]}}